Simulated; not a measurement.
{"formula": "La3Al", "space_group": "Pmmn", "property": "Bader charges", "method": {"name": "r²SCAN, with Bader's analysis of the density", "program": "our DFT code", "known_error": "In our tests on over 100 crystals, our DFT code's and VASP's mean charges of an element differed by 0.01 e in the median, and by about 0.3 e at most, in perchlorates, where our DFT code's match a calculation with all the electrons."}, "notes": ["Sites are numbered by element in the order of the structure's list, and are given only where an element's atoms differ by 0.05 e or more.", "A Bader charge is not an oxidation state: in a salt it's usually smaller, and in an alloy it also counts how the atoms share the space.", "Our own script averages the atoms' charges, and gives any maximum of the density on a bond between two like atoms of a non-metal or metalloid to those atoms.", "Electrons between the atoms, as in an electride, count as an atom's unless the density has a maximum there."], "caution": "The crystal's structure or ground state is in some doubt; see the notes after the results.", "values": {"mean_charges_e": {"La": 0.51, "Al": -1.52}, "charges_of_unlike_sites_e": {"La1": 0.36, "La2": 0.58}, "mean_basin_volumes_Å3": {"La": 29.7, "Al": 33.8}}, "structure": {"origin_choice": 2, "cell": {"a": 5.464, "b": 7.151, "c": 6.287}, "sites": [["La", "2a", 0.25, 0.25, 0.1154], ["La", "4e", 0.25, 0.0027, 0.6889], ["Al", "2b", 0.25, 0.75, 0.1856]], "relaxed_in": "r²SCAN", "starting_structure": "a calculated one from the Alexandria database"}, "ground_state": {"method": "r²SCAN", "program": "our DFT code", "energy_above_hull_meV_per_atom": 26, "magnetic_order": "none"}, "notes_on_the_results": {"notes": ["The remaining notes are on the crystal's structure and ground state.", "The crystal lies 26 meV per atom above another structure of this formula, one from the Materials Project in space group P6_3/mmc."]}, "run_times": {"this_property": ["Our DFT code, r²SCAN single point with Bader charges (8 atoms, 360 k-points): 32 s on 4 vCPUs (Intel Xeon)."]}}